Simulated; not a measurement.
{"formula": "NiAsO4·H2O", "space_group": "C2/c", "property": "refractive index and optical absorption", "method": {"name": "r²SCAN+U by independent particles, moved to HSE06's gap, without excitons, local fields, phonons or spin–orbit coupling", "program": "dft", "known_error": "We have no test on magnets, and in our tests on 54 other crystals with direct gaps over 1.2 eV, it missed the refractive index measured below the gap by 3% on average."}, "notes": ["The onsets share the error of HSE06's gap. In our tests on 44 magnetic insulators of 3d metals, HSE06 missed the measured gap, mostly an edge of absorption, by 0.7 eV on average, and was usually too wide.", "Coordinates of k are in the reciprocal axes of the conventional cell.", "The remaining notes are on the crystal's structure and ground state.", "In our tests on oxides, the gap in r²SCAN with a U missed measured ones by 0.5 eV on average, and was about as often too wide as too narrow.", "r²SCAN+U can choose the wrong magnetic order, or give one to a crystal that really has none."], "caution": "Some of these results are doubtful; see the notes after them.", "structure": {"cell": {"a": 6.831, "b": 7.812, "c": 7.265, "beta": 113.26}, "sites": [["Ni", "4c", 0.25, 0.25, 0], ["H", "8f", 0.0783, 0.0455, 0.6933], ["As", "4e", 0, 0.432, 0.25], ["O", "4e", 0, 0.8778, 0.25], ["O", "8f", 0.0207, 0.3097, 0.0673], ["O", "8f", 0.2271, 0.4511, 0.8518]], "relaxed_in": "r²SCAN+U (U = 2.4 eV on Ni)", "starting_structure": "a calculated one from the Open Quantum Materials Database"}, "values": {"refractive_index_at_long_wavelengths": 2.06, "electronic_permittivity": 4.23, "refractive_index_at_589_nm": 2.22, "refractive_index_at_589_nm_by_polarisation": {"at 53° from c": 1.96, "along b": 2.26, "at 29° from a": 2.42}, "birefringence_at_long_wavelengths": 0.33, "birefringence_at_589_nm": 0.455, "abbe_number": null, "onset_of_direct_absorption_at_1_per_μm_eV": 2.69, "onset_above_band_gap_eV": 0.24, "onset_of_direct_absorption_at_10_per_μm_eV": 3.14, "direct_absorption_at_589_nm_per_μm": 0, "efficiency_of_an_ideal_solar_cell_0.5_μm_thick_by_direct_absorption_percent": 8.0}, "ground_state": {"method": "r²SCAN+U", "program": "dft", "energy_above_hull_meV_per_atom": 65, "magnetic_order": "antiferromagnetic"}, "notes_on_the_results": {"notes": ["Every transition is moved up by 1.50 eV, which makes the least direct gap 2.69 eV, as in HSE06. The band gap in HSE06 is 2.45 eV, and without phonons nothing is absorbed between the two.", "The transition across r²SCAN+U's least direct gap, at the zone-boundary point k = (0.5, 0.5, −0.5), is forbidden or nearly so: its Kane energy 2|p|²/m is under 0.01 eV. No transition at that point up to 3.0 eV higher has a mean Kane energy of 1 eV.", "Some polarisation reaches 1 per μm at 2.69 eV, and at 2.83 eV all of them do, a spread of 0.14 eV. The first polarisation lies at 28° from c and the last at 47° from c, 75° apart.", "Up to 10 eV, the mean ε₂, smoothed by 0.1 eV, has peaks of 6.4 at 3.6 eV, 3.2 at 5.6 eV and 2.2 at 7.9 eV.", "The mean index rises by 0.2095 from 656 to 486 nm, for an Abbe number of 5.8, which doesn't count, since the crystal absorbs at or near those wavelengths.", "Sunlight (AM1.5G) offers 6.8 mA/cm² above the band gap of 2.45 eV, of which a film 500 nm thick on a mirror, with no reflection at its front, absorbs 4.0 by direct transitions. With only the radiative loss of a perfect absorber with that gap, a film's efficiency would be 8.0%. That is as uncertain as the absorption near the edge.", "The shift exceeds the gap that it corrects, so the strength of the absorption near the edge is uncertain. Where that absorption is strong, the index is uncertain too, even at long wavelengths. In a magnet one shift for all transitions is crude, and those within an ion's own shell, which colour many such crystals, are missing."]}, "run_times": {"this_property": ["HSE06 single point with band energies (18 atoms, 45 k-points, bands at 6 k-points, spin-polarised): 57 s on 16 vCPUs (Intel Xeon).", "r²SCAN+U single point with independent-particle optics (18 atoms, 245 k-points, 119 bands, k·p interpolation between the k-points, spin-polarised): 96 s on 16 vCPUs (Intel Xeon).", "r²SCAN+U single point with independent-particle optics (18 atoms, 245 k-points, 1 k-point for the optics, 33 empty bands, spin-polarised): 93 s on 16 vCPUs (Intel Xeon).", "Together these used 66 vCPU-minutes."]}}